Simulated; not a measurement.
{"formula": "Cs4VS4", "space_group": "P4_2/nmc", "property": "electric field gradients and quadrupole couplings", "method": {"name": "r²SCAN+rVV10", "program": "dft", "known_error": "In our tests on 74 crystals, none a known magnet or with a U, 83 quadrupole couplings lay typically 10% from the measured ones, but small ones can be far off, and in four salts with nearly degenerate d orbitals Fe's Mössbauer splittings were mostly 1.6 to 3 times too large."}, "notes": ["The gradients are for atoms at rest. Vzz is the tensor's principal value of largest size. A coupling is the size of eQVzz/h, for the isotope's tabulated quadrupole moment Q (Stone, IAEA, INDC(NDS)-0833, 2021).", "The gradients are those of the magnetic state, whose order, uneven filling of the orbitals or slight distortion can give a site a gradient or an asymmetry that the structure's symmetry forbids. Where it makes a site's atoms differ, the largest is given. An NQR line leaves out the hyperfine field of that order, which would split it.", "The remaining notes are on the crystal's structure and ground state.", "Without a U, the gap in r²SCAN+rVV10 of a compound with moments on an open d shell can be several times too narrow.", "r²SCAN+rVV10 can choose the wrong magnetic order, or give one to a crystal that really has none."], "caution": "The crystal's structure or ground state is in some doubt; see the notes after the results.", "structure": {"origin_choice": 2, "cell": {"a": 9.471, "c": 7.192}, "sites": [["Cs", "8g", 0.25, 0.0321, 0.606], ["V", "2a", 0.75, 0.25, 0.75], ["S", "8g", 0.25, 0.5524, 0.0823]], "relaxed_in": "r²SCAN+rVV10", "starting_structure": "a calculated one from the Alexandria database"}, "values": {"sites": {"Cs": {"Vzz_1e21_V_per_m2": 5.48, "asymmetry": 0.23, "isotope": "133Cs", "quadrupole_coupling_size_MHz": 0.455, "highest_NQR_line_MHz": 0.097}, "V": {"Vzz_1e21_V_per_m2": -6.45, "asymmetry": 0.0, "Vzz_axis": "along c", "isotope": "51V", "quadrupole_coupling_size_MHz": 8.11, "highest_NQR_line_MHz": 1.74}, "S": {"Vzz_1e21_V_per_m2": 2.22, "asymmetry": 0.78, "isotope": "33S", "quadrupole_coupling_size_MHz": 3.72, "highest_NQR_line_MHz": 2.04}}}, "ground_state": {"method": "r²SCAN+rVV10", "program": "dft", "energy_above_hull_meV_per_atom": 0, "magnetic_order": "ferromagnetic", "kind_of_order_is_decided_in_this_method": false}, "notes_on_the_results": {"notes": ["By Löwdin's projections, V's d orbitals hold 3.63 electrons, and dxy + dx²−y² − (dxz + dyz)/2 − dz² is −0.50, with z along the axis of Vzz. These counts move charge from anions to cations, so they compare only between sites with like neighbours, and to about 0.03 electron. A positive imbalance makes Vzz more positive, but uneven p orbitals, which aren't counted, often outweigh it.", "The remaining notes are on the crystal's structure and ground state.", "The magnetic order is undecided, since the lowest states are too close to rank with confidence. The spins lie 7.2 Å or more apart and hardly couple, so they would be paramagnetic at all but the lowest temperatures.", "The gap depends on the order: in r²SCAN+rVV10 and on the same k-points, another state, with opposed spins and no net moment, has a gap that is 0.16 eV wider."]}, "run_times": {"this_property": ["r²SCAN+rVV10 single point with electric field gradients (18 atoms, 64 k-points, spin-polarised): 17 s on 16 vCPUs (AMD EPYC).", "r²SCAN+rVV10 single point (18 atoms, 64 k-points, spin-polarised): 37 s on 16 vCPUs (AMD EPYC).", "Together these used 14 vCPU-minutes."]}}